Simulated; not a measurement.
{"formula": "BaCaSn3", "space_group": "Cmce", "property": "surface energy and work function", "of": {"face": "(1 0 0)", "terminations": ["2 Ca, with Ba at 1.35 Å beneath it as cut", "2 Sn, with Ba2Sn4 at 1.90 Å beneath it as cut"]}, "method": {"name": "r²SCAN on a slab", "program": "dft", "known_error": "In our r²SCAN tests, work functions were 0.2 eV too low on average and up to 0.7 (37 faces of 16 crystals), and five elements' mean surface energies within 21% of measurement; compounds' are untested."}, "notes": ["The surface stress is rough: in our test on one face of a metal, it went from 0.8 to 1.9 N/m with the mesh and the thickness.", "The cut breaks 9.7 Ba–Sn (3.56 to 3.90 Å), 9.7 Ca–Sn (3.21 to 3.63 Å), 2.4 Ba–Ca (4.19 Å) and 2.4 Sn–Sn (2.90 Å) bonds per nm², for the two new faces together.", "The slab's two sides differ, so its energy and stress are their means, and any pair of numbers is in the order of the terminations.", "The slab is bare and stoichiometric. A learned potential (PET-OMat) chose its cut and starting positions, from which r²SCAN relaxed it, with its middle held. A reconstruction may have been missed, and no other thickness was tried.", "The values leave out spin–orbit coupling."], "caution": "The crystal's structure or ground state is in some doubt; see the notes after the results.", "structure": {"cell": {"a": 16.049, "b": 9.536, "c": 17.355}, "sites": [["Ba", "8d", 0.2181, 0, 0], ["Ba", "8f", 0, 0.1775, 0.4143], ["Ca", "16g", 0.1342, 0.0093, 0.2288], ["Sn", "8f", 0, 0.0675, 0.0857], ["Sn", "8f", 0, 0.2204, 0.7181], ["Sn", "16g", 0.1186, 0.1876, 0.5929], ["Sn", "16g", 0.2246, 0.236, 0.3353]], "relaxed_in": "r²SCAN", "starting_structure": "a measured one from the Crystallography Open Database", "slab": {"atoms": 80, "thickness_A": 16.0, "surface_cell": {"a": 9.54, "b": 17.36, "gamma": 90.0}}}, "values": {"mean_surface_energy_J_per_m2": 0.69, "work_function_eV": [2.05, 4.0], "mean_tensile_surface_stress_averaged_over_directions_N_per_m": 0.5, "outer_atoms_move_out_from_slab_middle_A": [{"Ca": -0.25}, {"Sn": -0.18}]}, "ground_state": {"method": "r²SCAN", "program": "dft", "energy_above_hull_meV_per_atom": 12, "magnetic_order": "none"}, "notes_on_the_results": {"notes": ["Another cut of this face gives 0.68 J/m², as the mean of its two sides.", "The remaining notes are on the crystal's structure and ground state.", "The ground state's bands, in r²SCAN, touch or overlap only slightly, and that functional can close a real gap."]}, "run_times": {"this_property": ["The learned potential PET-OMat, first guess at the structure, which DFT may not use (40 atoms): 12 s on 4 vCPUs (AMD EPYC).", "The learned potential PET-OMat, screening and relaxations of candidate slabs, 4 runs: from 1.9 min (at most 112 atoms, 1 face) to 6.9 min (at most 112 atoms, 7 faces) on 16 vCPUs, summing to 16 min.", "r²SCAN relaxation in a fixed cell, 6 runs (cell with vacuum): from 56 s (40 atoms, 16 k-points, 5 steps) to 8.6 min (80 atoms, 12 k-points, 9 steps) on 16 vCPUs (AMD EPYC), summing to 25 min.", "r²SCAN single point, 9 runs: from 56 s (40 atoms, 144 k-points) to 5.7 min (80 atoms, 24 k-points, cell with vacuum) on 16 vCPUs (AMD EPYC), summing to 28 min.", "Together these used 18 vCPU-hours.", "These runs were for 6 cuts of its faces together."]}}